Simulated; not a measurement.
{"formula": "Ta3W", "space_group": "P2/m", "property": "orbital make-up of the electronic states", "method": {"name": "r²SCAN, with Löwdin's projections of the states", "program": "our DFT code", "known_error": "In our tests on 61 crystals, our DFT code and VASP agreed within 0.05 eV on a centre and 1 point on a share nine times in ten, but another choice of orbitals often changes a share by 10 to 60% of itself, and typically moves a centre by 0.1 eV, or by 0.3 for an early metal's d and 0.7 for a metal's p."}, "notes": ["Our DFT code projects the states on free atoms' orbitals, made orthogonal by Löwdin's method, and our own script averages over energy, so counts and shares are approximate.", "A shell's centre is the mean energy of the middle 80% of its filled states, over all its element's atoms, and its marks are the means around their 10% and 90% points. Its count includes its share of the bonds, so a formally empty shell has one too.", "Energies are from the Fermi level, and states are counted down to −17 eV. A shell may have gaps between its marks, so its centre is a mean and needn't be a level. Weight in a distant band can pull a mark far out, and the centre too.", "Densities of states are of both spins, and are converged to about 5%, except beside narrow peaks and in dips. Those at the Fermi level are averaged over about 0.1 eV, so beside a steep edge they take in its tail.", "The rest of the states lies in shells that aren't named, such as most elements' outer s, or in no orbital, as between the atoms. Most metals' empty p shells aren't projected on, so their neighbours' counts and shares take in part of that weight.", "These states are calculated without spin–orbit coupling, which would split Ta 5d and W 5d."], "caution": "The crystal's structure or ground state is in some doubt; see the notes after the results.", "structure": {"cell": {"a": 2.842, "b": 4.609, "c": 5.402, "beta": 100.31}, "sites": [["Ta", "1a", 0, 0, 0], ["Ta", "2n", 0.2647, 0.5, 0.7461], ["W", "1g", 0.5, 0, 0.5]], "relaxed_in": "r²SCAN", "starting_structure": "a calculated one from the Alexandria database"}, "values": {"filled_shells": {"Ta 5d": {"electrons_per_atom": 4.0, "centre_eV": -1.9, "lower_mark_eV": -4.1, "upper_mark_eV": -0.4}, "W 5d": {"electrons_per_atom": 5.0, "centre_eV": -2.06, "lower_mark_eV": -4.0, "upper_mark_eV": -0.6}}, "states_at_the_fermi_level_per_eV_per_atom": 0.95, "mean_states_per_eV_per_atom_in_ranges_from_the_fermi_level": {"−1.5 to 0 eV": 1.3, "−0.3 to 0 eV": 1.1, "0 to 0.3 eV": 0.89, "0 to 1.5 eV": 0.48}, "shares_at_the_fermi_level_percent": {"Ta 5d": 70, "W 5d": 15, "the rest": 15}, "states_at_the_fermi_level_per_eV_per_atom_of_its_element": {"Ta 5d": 0.9, "W 5d": 0.57}}, "ground_state": {"method": "r²SCAN", "program": "our DFT code", "energy_above_hull_meV_per_atom": 28, "magnetic_order": "none"}, "notes_on_the_results": {"notes": ["Within 1.5 eV of the Fermi level the density of states, per eV and atom and averaged over about 0.1 eV, is highest (1.56) at −0.50 eV. It stays above half of that from −2.12 to +0.38 eV. Within 1.5 eV of the Fermi level it is lowest (0.28) at +0.90 eV.", "The remaining notes are on the crystal's structure and ground state.", "The crystal lies 28 meV per atom above another structure of this formula, one from Alexandria in space group Immm."]}, "run_times": {"this_property": ["Our DFT code, r²SCAN single point with density of states (4 atoms, 728 k-points, 4,186-point k-mesh for the density of states): 12 s on 16 vCPUs (AMD EPYC)."]}}